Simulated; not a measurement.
{"formula": "MnCO3", "space_group": "R-3c", "property": "the elastic constants, and the bulk, shear and Young's moduli", "method": {"name": "small strains, starting from the crystal as relaxed in revPBE", "program": "our DFT code", "run_in": "revPBE", "as_run": ["Our DFT code strained the relaxed crystal, in revPBE."], "by_quantity": ["bulk modulus: revPBE, Hill's mean"], "in_general": "The cell is strained slightly along each independent direction, its atoms are relaxed, and the elastic constants are read from the stresses, in the ground state's own method and magnetic order. The moduli are Hill's means for a dense polycrystal at 0 K. They say how a perfect crystal gives at first, and nothing of when it yields or breaks. Our DFT code, VASP or ABINIT gives the forces and stresses, and our own scripts fit the constants to them. Outside our DFT code they also relax the atoms, and they correct VASP's stress for its cutoff."}, "notes": ["Our DFT code strained the relaxed crystal, in revPBE."], "structure": {"cell": {"a": 4.848, "c": 16.151}, "sites": [["Mn", "6b", 0, 0, 0], ["C", "6a", 0, 0, 0.25], ["O", "18e", 0.2682, 0, 0.25]], "relaxed_in": "revPBE", "starting_structure": "a measured one from the Crystallography Open Database"}, "values": {"bulk_modulus_in_GPa": 85, "shear_modulus_in_GPa": 37, "Young's_modulus_in_GPa": 96}, "notes_on_the_results": {"notes": ["Elastic constants in GPa (atoms relaxed under strains of about 1%, x along a and y in the plane of a and b): C₁₁ = 168, C₁₂ = 74.9, C₁₃ = 52.3, C₃₃ = 105, C₄₄ = 28.8, C₁₄ = 6.2.", "A polycrystal, by Hill's mean: bulk modulus 85.4 GPa, shear modulus 36.6 GPa, Young's modulus 96.0 GPa, Poisson's ratio 0.31."]}, "run_times": {"this_calculation": ["Our DFT code, revPBE relaxation in a fixed cell for the elastic constants, 5 runs (10 atoms, 196 k-points, spin-polarised): from 8 s (3 steps) to 82 s (6 steps) on 16 vCPUs, summing to 2.8 min."]}}